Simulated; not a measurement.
{"formula": "NaAlUO5", "space_group": "C2/c", "property": "Bader charges", "method": {"name": "r²SCAN, with Bader's analysis of the density", "program": "our DFT code", "known_error": "In our tests on over 100 crystals, our DFT code's and VASP's mean charges of an element differed by 0.01 e in the median, and by about 0.3 e at most, in perchlorates, where our DFT code's match a calculation with all the electrons."}, "notes": ["Sites are numbered by element in the order of the structure's list, and are given only where an element's atoms differ by 0.05 e or more.", "A Bader charge is not an oxidation state: in a salt it's usually smaller, and in an alloy it also counts how the atoms share the space.", "Our own script averages the atoms' charges, and gives any maximum of the density on a bond between two like atoms of a non-metal or metalloid to those atoms.", "The values leave out spin–orbit coupling.", "The remaining notes are on the crystal's structure and ground state.", "Where empty 5f levels set the gap, that in r²SCAN can be far narrower than a hybrid functional's, and we haven't tested it against measurement.", "With spin–orbit coupling a gap in r²SCAN is usually too narrow, so it needn't be nearer the real one than the gap without."], "values": {"mean_charges_e": {"Na": 0.9, "Al": 2.56, "U": 3.07, "O": -1.31}, "charges_of_unlike_sites_e": {"O1": -1.12, "O2": -1.36, "O3": -1.35}, "mean_basin_volumes_Å3": {"Na": 9.4, "Al": 3.6, "U": 14.1, "O": 17.3}}, "structure": {"cell": {"a": 6.983, "b": 9.152, "c": 7.847, "beta": 115.26}, "sites": [["Na", "4e", 0, 0.3373, 0.25], ["Al", "4e", 0, 0.6852, 0.25], ["U", "4a", 0, 0, 0], ["O", "4e", 0, 0.0843, 0.25], ["O", "8f", 0.1038, 0.2013, 0.6277], ["O", "8f", 0.1905, 0.4352, 0.907]], "relaxed_in": "r²SCAN", "starting_structure": "a calculated one from the Alexandria database"}, "ground_state": {"method": "r²SCAN", "program": "our DFT code", "energy_above_hull_meV_per_atom": 70, "magnetic_order": "none"}, "run_times": {"this_property": ["Our DFT code, r²SCAN single point with Bader charges (16 atoms, 180 k-points): 15 s on 16 vCPUs (Intel Xeon)."]}}